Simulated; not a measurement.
{"formula": "K2Pb3(CO3)3F2", "space_group": "P6_3/mmc", "property": "refractive index and optical absorption", "method": {"name": "r²SCAN with spin–orbit coupling, by independent particles, with the shift that would give HSE06's gap without the coupling, and without excitons, local fields or phonons", "program": "dft", "known_error": "In our tests it missed 15 measured gaps of compounds of Tl, Pb or Bi by 0.4 eV on average, mostly too low, and eight refractive indices were 4% too high."}, "notes": ["Each transition is smeared by 0.1 eV, which limits how well an onset is placed.", "Local fields would lower the index and the absorption most for light polarised perpendicular to its layers. In our tests on four layered semiconductors, that index less the one within the layers was 0.2 to 0.6 too high, so a large birefringence may be half the real one, and a small one many times too small or of the wrong sign.", "In our tests on five halides of Tl or Pb, HSE06's gap with the coupling was 0.4 to 1.0 eV narrower than the measured one.", "The remaining notes are on the crystal's structure and ground state.", "The gap in r²SCAN+rVV10 is typically 20 to 30% too narrow, by our tests.", "With spin–orbit coupling a gap in r²SCAN+rVV10 is usually too narrow, so it needn't be nearer the real one than the gap without."], "caution": "The crystal's structure or ground state is in some doubt; see the notes after the results.", "structure": {"cell": {"a": 5.272, "c": 23.001}, "sites": [["K", "4f", "1/3", "2/3", 0.6533], ["Pb", "2c", "1/3", "2/3", 0.25], ["Pb", "4f", "1/3", "2/3", 0.0463], ["C", "2b", 0, 0, 0.25], ["C", "4e", 0, 0, 0.0649], ["O", "6h", 0.8589, 0.7178, 0.25], ["O", "12k", 0.1411, 0.2822, 0.5646], ["F", "4f", "1/3", "2/3", 0.1451]], "relaxed_in": "r²SCAN+rVV10", "starting_structure": "a measured one from the Crystallography Open Database"}, "values": {"refractive_index_at_long_wavelengths": 1.87, "electronic_permittivity": 3.5, "refractive_index_at_589_nm": 1.92, "refractive_index_at_589_nm_by_polarisation": {"across c": 1.99, "along c": 1.78}, "birefringence_at_long_wavelengths": 0.187, "birefringence_at_589_nm": 0.206, "abbe_number": 24, "onset_of_direct_absorption_at_1_per_μm_eV": 4.61, "onset_above_band_gap_eV": 0.32, "onset_of_direct_absorption_at_10_per_μm_eV": 4.64, "direct_absorption_at_589_nm_per_μm": 0, "efficiency_of_an_ideal_solar_cell_0.5_μm_thick_by_direct_absorption_percent": 0.0}, "measured": ["The measured optical gap is 4.32 eV, at an unstated temperature, by diffuse reflectance, taken here to be of the form with space group P6_3/mmc (Lin et al., Inorganic Chemistry, 2015).", "A measured optical gap includes the effect of vibrations, which usually narrow it, by as much as 1 eV in the widest gaps. The exciton's binding lowers it too, and only some calculations include that. It can lie above a calculated one where the gap is indirect or forbidden, or where it is read from a Tauc plot, which depends on the kind of transition that is assumed."], "ground_state": {"method": "r²SCAN+rVV10", "program": "dft", "energy_above_hull_meV_per_atom": 2, "magnetic_order": "none"}, "notes_on_the_results": {"notes": ["Every transition is moved up by 0.87 eV, which without the coupling would make the least direct gap 5.02 eV, as in HSE06. The coupling narrows r²SCAN's least direct gap by 0.41 eV, to 3.74 eV, which the shift makes 4.61 eV. It narrows r²SCAN's band gap by 0.35 eV, and the same change turns the 4.64 eV in HSE06 into 4.29 eV.", "Up to 12 eV, the mean ε₂, smoothed by 0.1 eV, has peaks of 3.6 at 6.3 eV, 3.3 at 8.0 eV and 5.5 at 9.0 eV.", "Without the coupling, by the same functional and shift, absorption would reach 1 per μm at 5.17 eV, which is 0.53 eV above its band gap of 4.64 eV; the index at 589 nm would be 1.88; the Abbe number would be 30.0; a film's efficiency would be 0.0%.", "The remaining notes are on the crystal's structure and ground state.", "The ground state's band edges weren't searched for again with spin–orbit coupling, so its gap with that may be too wide."]}, "run_times": {"this_property": ["r²SCAN single point (38 atoms, 25 k-points): 14 s on 4 vCPUs (AMD EPYC).", "r²SCAN single point (38 atoms, 98 k-points): 18 s on 16 vCPUs (AMD EPYC).", "r²SCAN single point with band energies, 3 runs (38 atoms, 25 k-points): from 10 s (bands at 21 k-points) to 11 s (bands at 20 k-points) on 16 vCPUs (AMD EPYC), summing to 32 s.", "HSE06 single point with band energies (38 atoms, 16 k-points, bands at 6 k-points): 39 s on 16 vCPUs (AMD EPYC).", "r²SCAN+SOC single point with band energies (38 atoms, 25 k-points, with a search for the band edges over many further k-points): 19 s on 16 vCPUs (AMD EPYC).", "r²SCAN+SOC single point with independent-particle optics (38 atoms, 50 k-points, 3,200-point k-mesh for the optics, 514 bands): 29 min on 16 vCPUs (AMD EPYC).", "r²SCAN single point with independent-particle optics (38 atoms, 50 k-points, 3,200-point k-mesh for the optics, 257 bands): 3.0 min on 16 vCPUs (AMD EPYC).", "r²SCAN single point with independent-particle optics (38 atoms, 54 k-points, 257 bands, k·p interpolation between the k-points): 2.2 min on 4 vCPUs (AMD EPYC).", "Together these used 9.1 vCPU-hours."]}}